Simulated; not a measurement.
{"formula": "NaYMgWO6", "space_group": "P2_1", "property": "refractive index and optical absorption", "method": {"name": "r²SCAN by independent particles, moved to HSE06's gap, without excitons, local fields, phonons or spin–orbit coupling", "program": "dft", "known_error": "In our tests on 54 crystals with direct gaps over 1.2 eV, it missed the refractive index measured below the gap by 3% on average, while Abbe numbers were about a quarter too high, and absorption near the edge was often only half the measured."}, "notes": ["If p, d or f levels of W form a band edge, spin–orbit coupling mixes them, which can brighten a weak or forbidden transition, though not one that parity forbids, and can shrink the spread between polarisations.", "The onsets share the error of HSE06's gap. In our tests on 35 oxides of early transition metals to which it gave over 4 eV, HSE06's gap was always wider than the measured one, mostly an edge of absorption, by 1.0 eV on average.", "The remaining notes are on the crystal's structure and ground state.", "In a wide-gap oxide of Ti, V, Nb, Ta, Mo or W, the gap in r²SCAN is typically 0 to 15% below the measured edge of absorption, by our tests."], "caution": "Some of these results are doubtful; see the notes after them.", "values": {"refractive_index_at_long_wavelengths": 2.01, "electronic_permittivity": 4.05, "refractive_index_at_589_nm": 2.06, "refractive_index_at_589_nm_by_polarisation": {"nearly perpendicular to the ab plane": 2.03, "at 6° from a": 2.07, "along b": 2.08}, "birefringence_at_long_wavelengths": 0.051, "birefringence_at_589_nm": 0.059, "abbe_number": 30, "onset_of_direct_absorption_at_1_per_μm_eV": 5.18, "onset_above_band_gap_eV": 0.1, "onset_of_direct_absorption_at_10_per_μm_eV": 5.3, "direct_absorption_at_589_nm_per_μm": 0, "efficiency_of_an_ideal_solar_cell_0.5_μm_thick_by_direct_absorption_percent": 0.0}, "structure": {"cell": {"a": 5.334, "b": 5.499, "c": 7.782, "beta": 90.32}, "sites": [["Na", "2a", 0.2471, 0, 0.0013], ["Y", "2a", 0.2636, 0.0967, 0.5007], ["Mg", "2a", 0.2499, 0.5414, 0.7527], ["W", "2a", 0.2392, 0.5346, 0.2363], ["O", "2a", 0.0529, 0.2153, 0.778], ["O", "2a", 0.075, 0.2346, 0.2172], ["O", "2a", 0.1469, 0.5009, 0.4955], ["O", "2a", 0.3272, 0.5637, 0.0117], ["O", "2a", 0.4418, 0.8129, 0.3132], ["O", "2a", 0.4665, 0.8375, 0.6868]], "relaxed_in": "r²SCAN", "starting_structure": "a calculated one from the Open Quantum Materials Database"}, "ground_state": {"method": "r²SCAN", "program": "dft", "energy_above_hull_meV_per_atom": 0, "magnetic_order": "none"}, "notes_on_the_results": {"notes": ["Every transition is moved up by 1.08 eV, which makes the least direct gap 5.13 eV, as in HSE06. The band gap in HSE06 is 5.08 eV, and without phonons nothing is absorbed between the two.", "The transition across r²SCAN's least direct gap, at Γ, is weak: its Kane energy 2|p|²/m is 0.02 eV, as a mean over polarisations. The first transition at that point whose mean Kane energy is 1 eV or more lies 0.36 eV higher.", "Some polarisation reaches 1 per μm at 5.16 eV, and at 5.25 eV all of them do, a spread of 0.09 eV. The first polarisation lies along b and the last at 25° from a, 90° apart.", "Up to 12 eV, the mean ε₂, smoothed, has peaks of 6.6 at 5.9 eV and 5.3 at 11.1 eV.", "Spin–orbit coupling, which is left out, narrows the least direct gap by 0.08 eV, and may move the onsets by as much."]}, "run_times": {"this_property": ["HSE06 single point with band energies (20 atoms, 24 k-points, bands at 5 k-points): 39 s on 16 vCPUs (AMD EPYC).", "r²SCAN single point with independent-particle optics, 2 runs (20 atoms, 72 k-points): 64 s (1 k-point for the optics, 53 empty bands) and 14 min (73 empty bands) on 4 vCPUs (AMD EPYC).", "Together these used 72 vCPU-minutes."]}}